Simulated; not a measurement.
{"formula": "Na5CoO2S", "space_group": "P4/mmm", "property": "surface energy and band edges", "of": {"face": "(2 0 1)", "terminations": ["0.5 Na (out of NaS), with NaO (out of Na2O) at 0.58 Å and Co at 1.10 Å beneath it as cut", "Na (out of Na2O), with Na0.5S (out of NaS) at 0.54 Å, Na2O at 1.11 Å and Co at 1.64 Å beneath it as cut"]}, "method": {"name": "r²SCAN on a slab", "program": "dft"}, "notes": ["The cut isn't flat, but goes round some atoms.", "The cut breaks 10.6 Na–S (3.02 to 3.22 Å) and 6.6 Na–O (2.24 to 2.29 Å) bonds per nm², for the two new faces together.", "The slab's two sides differ, so its energy and stress are their means, and any pair of numbers is in the order of the terminations.", "The slab is bare and stoichiometric. A learned potential (PET-OMat) chose its cut.", "The remaining notes are on the crystal's structure and ground state.", "r²SCAN can choose the wrong magnetic order, or give one to a crystal that really has none.", "r²SCAN puts the magnetic metals Cr, Fe and Co too low in energy beside many of their compounds, so this crystal's energy above the hull may be too high."], "caution": "Some of these results are doubtful; see the notes after them.", "values": {"mean_surface_energy_J_per_m2": null, "ionisation_energy_eV": null, "electron_affinity_eV": null}, "structure": {"cell": {"a": 4.558, "c": 7.973}, "sites": [["Na", "1a", 0, 0, 0], ["Na", "4i", 0, 0.5, 0.2479], ["Co", "1b", 0, 0, 0.5], ["O", "2g", 0, 0, 0.2815], ["S", "1c", 0.5, 0.5, 0]], "relaxed_in": "r²SCAN", "starting_structure": "a measured one from the Crystallography Open Database", "slab": {"atoms": 144, "thickness_A": 17.5, "surface_cell": {"a": 9.12, "b": 17.2, "gamma": 105.4}}}, "ground_state": {"method": "r²SCAN", "program": "dft", "energy_above_hull_meV_per_atom": 6, "magnetic_order": "antiferromagnetic"}, "notes_on_the_results": {"notes": ["Those differ slightly, which adds to the error of any difference between the runs, and can by itself fail a check.", "As cut, the slab has an electric field inside, from a polar cut or from charge that passes between its sides, and it wasn't relaxed. Another termination of this face needn't have one. Such a field tilts a slab's levels, and makes its energy depend on its thickness. So its figures are unreliable, and none is given as a value.", "The remaining notes are on the crystal's structure and ground state.", "Without a U, the gap in r²SCAN of a compound with moments on an open d shell can be several times too narrow."], "on_the_method": {"known_error": "None applies, since it gives no value."}}, "run_times": {"this_property": ["The learned potential PET-OMat, first guess at the structure, which DFT may not use (18 atoms): 10 s on 4 vCPUs (AMD EPYC).", "The learned potential PET-OMat, screening and relaxations of candidate slabs, 4 runs: from 79 s (at most 96 atoms, 1 face) to 4.1 min (at most 96 atoms, 10 faces) on 16 vCPUs, summing to 10 min.", "r²SCAN single point, 18 runs (spin-polarised): from 14 s (18 atoms, 128 k-points) to 25 min (144 atoms, 9 k-points, cell with vacuum) on 16 vCPUs, summing to 1.8 h.", "r²SCAN single point, 2 runs (18 atoms, spin-polarised): 41 s (54 k-points) and 2.4 min (63 k-points) on 4 vCPUs (Intel Xeon).", "r²SCAN single point, 4 runs (spin-polarised, cell with vacuum): from 13 min (90 atoms, 24 k-points) to 2.6 h (144 atoms, 24 k-points) on 32 vCPUs, summing to 3.8 h.", "r²SCAN relaxation in a fixed cell, 5 runs (spin-polarised, cell with vacuum): from 35 s (54 atoms, 4 k-points, 4 steps) to 11 min (90 atoms, 2 k-points, 6 steps) on 16 vCPUs, summing to 18 min.", "r²SCAN relaxation in a fixed cell (144 atoms, 12 k-points, spin-polarised, cell with vacuum, 7 steps): 90 min on 32 vCPUs (Intel Xeon).", "r²SCAN single point with band energies, 2 runs (90 atoms, 16 k-points, spin-polarised, cell with vacuum): 2.4 min (bands at 10 k-points) and 8.9 min (bands at 12 k-points) on 16 vCPUs (Intel Xeon).", "r²SCAN single point with band energies (18 atoms, 32 k-points, bands at 1 k-point, spin-polarised): 15 s on 4 vCPUs (Intel Xeon).", "HSE06 single point, 3 runs (spin-polarised): from 27 s (18 atoms, 32 k-points) to 5.2 min (54 atoms, 4 k-points, cell with vacuum) on 16 vCPUs (Intel Xeon), summing to 9.6 min.", "HSE06 single point (90 atoms, 6 k-points, spin-polarised, cell with vacuum): 31 min on 32 vCPUs (Intel Xeon).", "r²SCAN relaxation in a fixed cell, with its SCF unconverged (90 atoms, 12 k-points, spin-polarised, cell with vacuum): 3.5 h on 16 vCPUs (Intel Xeon).", "r²SCAN relaxation in a fixed cell (90 atoms, 12 k-points, spin-polarised, cell with vacuum, 4 steps): 2.6 h on 32 vCPUs (Intel Xeon).", "Together these used 369 vCPU-hours.", "These runs were for 5 cuts of its faces together."]}}